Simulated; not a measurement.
{"material": "amorphous SiO₂/largely crystalline HfO₂ with an oxide layer of 50% Nb and 50% Sc", "family": "dipole layers between amorphous silica and largely crystalline hafnia", "design": {"dopant": "Sc", "codopant": "Nb", "share": 50}, "added_cations_1e14_per_cm2": {"Nb": 3.63, "Sc": 3.63}, "method": "Learned potentials made this structure. NEP89 quenched the two films, and PET-MAD relaxed them, and then, with every mass set to 25 u, melted the middle of the stack at 5000 K, held it at 3200 K for 4.5 ps, cooled it to 1400 K in 9 ps and then to 100 K, and relaxed it. r²SCAN at 500 eV (PAW, Γ point, dipole correction) then relaxed it for up to 12 steps, towards 0.12 eV/Å. Atoms tagged 0 stayed where the potentials put them, and those tagged 2 moved as one body. The undoped stacks' and crystalline oxides' values were calculated beforehand in the DFT code, with the same PAW files. A threshold shift is the vacuum step of a blank, which is the same stack with a layer of HfO₂, less this stack's.", "check_against_measurements": "This method missed its check: for six elements, differences between mean shifts were 0.32 V off, where 0.25 was allowed and predicting no change gives 0.44. That supports a large change's direction, and not its size. The other quantities are unchecked. No measured shift was compared for Nb. Measured with Sc alone, in other stacks: −0.05 V for a whole film of its oxide, with fixed charge taken out (Adachi et al., ECS Transactions 11(4), 157, 2007).", "limits": "There is no silicon channel, gate metal or fixed charge, and the layer was put at the interface by hand. The potentials have no explicit long-range electrostatics. PET-MAD's energies favour large dipoles more than r²SCAN's do, so it probably exaggerates differences between layers. The slab's free faces can set its gap. The melt's height is fixed by an assumed volume for each oxide, which the added thickness mostly repeats.", "note": "This is one small glass. Its step scatters from glass to glass by 0.6 to 1.2 V, depending on the layer, so only the mean of many is a prediction. A state's shares are as the DFT code divides it among the atoms, and another division would give other shares.", "zero_of_the_shifts": "The blank only adds HfO₂ to HfO₂, which should shift nothing, yet its vacuum step lies 0.26 ± 0.05 V from that of the stack with no layer, for an unknown cause. So the zero of these shifts is unsure by about that much, and those from the blank were mostly more negative than the measured ones. This layer's mean shift is negative from the blank and positive from the stack with no layer, so the calculation doesn't show which way it moves a threshold.", "threshold_shift_of_all_cells_V": {"mean": -0.1, "standard_error": 0.065, "cells": 128, "mean_from_the_stack_with_no_layer": 0.164}, "r2SCAN": {"vacuum_step_hafnia_less_silica_eV": -2.217, "slab_gap_eV": 2.648, "highest_filled_state_shares": {"Si": 0.03, "O": 0.95, "Hf": 0.0, "Nb": 0.01, "Sc": 0.01}, "lowest_empty_state_shares": {"Si": 0.0, "O": 0.32, "Hf": 0.05, "Nb": 0.6, "Sc": 0.03}, "threshold_shift_V": 0.825, "largest_force_left_eV_per_angstrom": 0.101, "dopants": {"Nb": {"effective_coordination_number": 4.68, "oxygen_bond_angstrom": 1.907, "share_of_its_oxygens_on_Si": 0.24, "share_of_its_oxygens_on_Hf": 0.47}, "Sc": {"effective_coordination_number": 4.41, "oxygen_bond_angstrom": 2.071, "share_of_its_oxygens_on_Si": 0.5, "share_of_its_oxygens_on_Hf": 0.38}}, "Si_O_Si_bridges": 43, "oxygens_on_one_Si": 11, "O_O_bonds": 0}, "structure_from_the_learned_potentials": {"cell_angstrom": [10.5, 10.5, 29.0], "elements": "Si O O O O O O O O O Si Si O Si O O O O O Si O O Si Si Si O O Si O O O O O Si Si Si Si O O O Si O Si O O Si O Si O O O O O O O Si Si O O Si O Si Si O O Si O O O O O Si Hf Hf O Hf Hf O O O Hf O Hf O O O O O O O O O O O Hf Hf O O O O O O O O O O O Hf O O O Hf O Hf Hf O Hf O O Hf O Hf Hf O O Hf O O Hf O O Hf Hf O Hf O O O Hf O Hf O O Hf Nb Nb O O Sc O O Nb O O Sc Sc O O O O Sc O O O O O O Nb", "tags": "010010000000111110100001100110100011110101010110101010110010011000011110111212122212222222211122112221121221121212111212122211122111212111121221111111111111111111111111", "positions_angstrom": [[1.001, 0.464, 6.146], [0.764, 9.15, 9.78], [0.733, 9.462, 5.52], [10.414, 1.648, 5.805], [3.171, 7.557, 10.047], [9.079, 9.995, 8.484], [3.467, 5.588, 7.359], [7.79, 6.24, 5.158], [2.524, 7.428, 5.533], [0.857, 7.606, 7.471], [3.625, 1.691, 6.61], [9.263, 5.832, 5.741], [8.293, 0.641, 12.506], [3.63, 8.879, 10.949], [6.58, 3.188, 11.978], [9.987, 5.138, 12.314], [5.569, 4.917, 18.485], [1.061, 4.887, 7.708], [2.401, 9.495, 11.803], [0.24, 6.236, 8.101], [2.949, 3.075, 7.097], [9.174, 3.035, 7.838], [0.988, 7.881, 5.869], [5.3, 3.66, 16.187], [3.117, 4.142, 11.083], [4.939, 6.402, 5.21], [7.831, 2.153, 5.78], [9.846, 0.975, 11.848], [10.484, 6.198, 9.706], [4.55, 7.909, 7.29], [5.11, 1.818, 10.151], [6.599, 3.22, 7.838], [0.977, 0.293, 7.752], [2.572, 4.368, 7.971], [7.939, 3.2, 11.104], [0.036, 10.409, 9.042], [10.104, 6.406, 11.298], [7.444, 9.258, 10.38], [10.41, 6.859, 5.148], [4.196, 5.347, 11.273], [3.802, 6.824, 6.325], [7.787, 2.145, 9.884], [9.294, 2.764, 6.214], [8.035, 4.488, 10.03], [5.089, 1.95, 5.942], [4.505, 6.782, 10.645], [2.98, 3.973, 9.478], [7.906, 3.385, 8.815], [9.319, 2.742, 11.796], [3.947, 0.714, 7.843], [5.293, 1.105, 12.918], [9.305, 6.053, 7.365], [10.309, 1.0, 10.237], [6.349, 5.993, 7.32], [1.657, 4.185, 11.66], [5.304, 2.19, 11.708], [7.565, 9.588, 8.814], [6.233, 4.165, 5.383], [0.821, 7.387, 11.83], [6.339, 5.727, 5.713], [6.504, 0.295, 8.588], [4.999, 0.58, 9.092], [0.916, 8.928, 11.38], [2.498, 0.951, 5.698], [7.126, 8.416, 7.795], [6.422, 2.822, 6.251], [9.533, 4.225, 5.489], [8.743, 7.202, 11.571], [5.679, 6.883, 9.556], [3.855, 2.949, 12.0], [4.364, 9.927, 10.016], [5.906, 7.376, 8.025], [1.92, 2.959, 19.728], [8.805, 3.03, 19.688], [4.46, 10.496, 15.72], [8.855, 7.135, 23.423], [5.296, 8.843, 19.648], [1.851, 8.39, 21.838], [3.521, 9.814, 20.231], [1.854, 0.415, 22.033], [3.604, 9.802, 22.322], [5.354, 8.39, 21.84], [6.977, 6.138, 17.561], [0.107, 5.986, 23.846], [3.604, 3.179, 23.793], [8.854, 5.663, 22.037], [0.104, 8.425, 23.795], [5.352, 3.139, 21.837], [7.1, 3.178, 23.793], [7.103, 8.428, 23.798], [3.605, 0.739, 23.847], [0.592, 1.603, 12.766], [3.609, 4.493, 20.162], [5.414, 10.325, 18.244], [3.604, 4.55, 22.322], [0.104, 9.8, 22.325], [0.376, 1.706, 20.143], [0.065, 4.387, 16.513], [0.105, 3.177, 23.791], [7.103, 0.738, 23.852], [1.854, 3.14, 21.837], [7.119, 9.668, 20.257], [0.039, 4.331, 20.003], [3.605, 5.988, 23.849], [1.842, 6.589, 17.498], [8.853, 8.39, 21.84], [5.356, 0.414, 22.033], [1.633, 10.496, 19.687], [7.044, 1.854, 19.408], [5.353, 5.664, 22.034], [9.822, 7.155, 18.763], [7.104, 9.801, 22.327], [1.938, 3.546, 14.172], [1.856, 7.135, 23.42], [5.522, 3.195, 19.68], [2.874, 1.996, 15.999], [7.264, 0.771, 17.601], [8.853, 0.414, 22.038], [4.177, 7.39, 18.867], [5.355, 1.886, 23.421], [7.004, 7.499, 19.004], [8.854, 1.886, 23.422], [5.353, 7.136, 23.423], [7.102, 5.989, 23.847], [8.649, 9.273, 14.347], [3.776, 0.983, 17.517], [7.592, 1.66, 15.736], [0.105, 0.738, 23.847], [1.855, 1.887, 23.42], [1.879, 1.413, 18.275], [0.02, 9.516, 20.148], [0.062, 5.422, 18.258], [7.102, 4.551, 22.322], [5.026, 3.068, 14.731], [0.105, 4.551, 22.321], [3.834, 2.029, 19.481], [7.243, 4.208, 20.289], [3.961, 4.602, 16.546], [8.756, 8.569, 19.653], [1.857, 5.665, 22.03], [8.697, 3.426, 16.224], [3.6, 8.429, 23.792], [8.853, 3.14, 21.838], [3.651, 5.578, 18.427], [5.285, 8.816, 15.386], [2.007, 8.255, 16.663], [8.415, 7.015, 16.279], [6.939, 9.677, 16.167], [8.11, 8.894, 12.13], [9.57, 3.372, 14.441], [8.597, 4.698, 18.086], [0.329, 3.546, 13.009], [10.19, 9.757, 12.068], [5.732, 7.232, 16.372], [2.003, 3.77, 16.128], [3.561, 2.043, 14.061], [3.308, 8.102, 15.39], [0.321, 8.701, 16.029], [8.95, 2.137, 17.802], [5.382, 2.438, 17.353], [7.071, 0.536, 14.064], [2.462, 9.606, 17.838], [4.733, 7.965, 11.787], [8.711, 9.761, 17.873], [6.79, 4.393, 16.177], [1.935, 4.291, 18.234], [6.127, 9.076, 13.789], [8.834, 8.771, 16.066]]}, "structure_after_r2SCAN": {"cell_angstrom": [10.5, 10.5, 29.0], "elements": "Si O O O O O O O O O Si Si O Si O O O O O Si O O Si Si Si O O Si O O O O O Si Si Si Si O O O Si O Si O O Si O Si O O O O O O O Si Si O O Si O Si Si O O Si O O O O O Si Hf Hf O Hf Hf O O O Hf O Hf O O O O O O O O O O O Hf Hf O O O O O O O O O O O Hf O O O Hf O Hf Hf O Hf O O Hf O Hf Hf O O Hf O O Hf O O Hf Hf O Hf O O O Hf O Hf O O Hf Nb Nb O O Sc O O Nb O O Sc Sc O O O O Sc O O O O O O Nb", "tags": "010010000000111110100001100110100011110101010110101010110010011000011110111212122212222222211122112221121221121212111212122211122111212111121221111111111111111111111111", "positions_angstrom": [[1.001, 0.464, 6.146], [0.772, 9.208, 9.8], [0.733, 9.462, 5.52], [10.414, 1.648, 5.805], [3.21, 7.684, 10.063], [9.079, 9.995, 8.484], [3.467, 5.588, 7.359], [7.79, 6.24, 5.158], [2.524, 7.428, 5.533], [0.857, 7.606, 7.471], [3.625, 1.691, 6.61], [9.263, 5.832, 5.741], [8.349, 0.83, 12.427], [3.651, 8.989, 10.987], [6.625, 3.316, 11.947], [10.03, 5.255, 12.307], [5.747, 5.368, 18.373], [1.061, 4.887, 7.708], [2.417, 9.594, 11.836], [0.24, 6.236, 8.101], [2.949, 3.075, 7.097], [9.174, 3.035, 7.838], [0.988, 7.881, 5.869], [5.481, 4.06, 16.064], [3.178, 4.255, 11.048], [4.939, 6.402, 5.21], [7.831, 2.153, 5.78], [9.911, 1.108, 11.786], [10.494, 6.269, 9.712], [4.55, 7.909, 7.29], [5.154, 1.928, 10.092], [6.599, 3.22, 7.838], [0.977, 0.293, 7.752], [2.572, 4.368, 7.971], [7.989, 3.3, 11.082], [0.032, 10.436, 9.029], [10.13, 6.526, 11.297], [7.442, 9.304, 10.387], [10.41, 6.859, 5.148], [4.223, 5.467, 11.283], [3.802, 6.824, 6.325], [7.813, 2.18, 9.918], [9.294, 2.764, 6.214], [8.043, 4.542, 9.972], [5.089, 1.95, 5.942], [4.534, 6.903, 10.661], [3.045, 4.014, 9.465], [7.906, 3.385, 8.815], [9.4, 2.899, 11.74], [3.947, 0.714, 7.843], [5.367, 1.282, 12.892], [9.305, 6.053, 7.365], [10.334, 1.084, 10.176], [6.349, 5.993, 7.32], [1.709, 4.357, 11.595], [5.358, 2.313, 11.638], [7.565, 9.588, 8.814], [6.233, 4.165, 5.383], [0.853, 7.491, 11.85], [6.339, 5.727, 5.713], [6.504, 0.295, 8.588], [5.014, 0.64, 9.084], [0.938, 9.03, 11.397], [2.498, 0.951, 5.698], [7.126, 8.416, 7.795], [6.422, 2.822, 6.251], [9.533, 4.225, 5.489], [8.79, 7.341, 11.617], [5.702, 6.939, 9.572], [3.912, 3.065, 11.952], [4.385, 10.064, 10.096], [5.906, 7.376, 8.025], [2.118, 3.441, 19.612], [8.995, 3.505, 19.575], [4.695, 10.914, 15.625], [9.06, 7.63, 23.303], [5.498, 9.277, 19.544], [2.057, 8.884, 21.719], [3.74, 10.285, 20.115], [2.06, 0.909, 21.914], [3.809, 10.296, 22.203], [5.559, 8.884, 21.721], [7.189, 6.549, 17.491], [0.313, 6.48, 23.727], [3.809, 3.673, 23.674], [9.06, 6.157, 21.917], [0.31, 8.92, 23.676], [5.558, 3.633, 21.718], [7.306, 3.672, 23.673], [7.309, 8.922, 23.678], [3.811, 1.233, 23.727], [0.668, 1.736, 12.684], [3.785, 4.978, 20.038], [5.627, 10.752, 18.146], [3.81, 5.045, 22.202], [0.31, 10.295, 22.205], [0.579, 2.176, 20.062], [0.242, 4.818, 16.376], [0.31, 3.672, 23.672], [7.309, 1.233, 23.732], [2.06, 3.635, 21.718], [7.331, 10.14, 20.129], [0.252, 4.808, 19.88], [3.81, 6.482, 23.73], [2.018, 7.058, 17.406], [9.059, 8.884, 21.721], [5.562, 0.908, 21.913], [1.83, 10.968, 19.59], [7.244, 2.332, 19.309], [5.558, 6.159, 21.914], [9.996, 7.595, 18.638], [7.309, 10.295, 22.207], [2.074, 3.721, 14.076], [2.061, 7.629, 23.301], [5.721, 3.658, 19.556], [3.091, 2.386, 15.961], [7.474, 1.169, 17.532], [9.059, 0.908, 21.918], [4.358, 7.847, 18.744], [5.56, 2.38, 23.301], [7.197, 7.933, 18.924], [9.059, 2.38, 23.302], [5.559, 7.63, 23.303], [7.308, 6.483, 23.727], [8.799, 9.62, 14.304], [3.989, 1.414, 17.467], [7.738, 2.022, 15.685], [0.31, 1.232, 23.728], [2.061, 2.382, 23.301], [2.085, 1.89, 18.199], [0.212, 9.987, 20.031], [0.262, 5.868, 18.108], [7.308, 5.046, 22.202], [5.233, 3.389, 14.638], [0.311, 5.045, 22.202], [4.033, 2.493, 19.424], [7.434, 4.698, 20.173], [4.146, 5.017, 16.393], [8.959, 9.014, 19.548], [2.062, 6.16, 21.911], [8.867, 3.803, 16.141], [3.806, 8.923, 23.673], [9.059, 3.634, 21.719], [3.842, 6.033, 18.28], [5.469, 9.186, 15.325], [2.193, 8.716, 16.564], [8.616, 7.377, 16.186], [7.124, 10.033, 16.107], [8.125, 9.047, 12.139], [9.751, 3.528, 14.419], [8.796, 5.114, 17.989], [0.438, 3.67, 12.928], [10.228, 9.898, 12.065], [5.9, 7.608, 16.319], [2.178, 4.153, 15.99], [3.772, 2.283, 14.054], [3.493, 8.551, 15.302], [0.513, 9.132, 15.929], [9.158, 2.552, 17.721], [5.55, 2.888, 17.284], [7.197, 0.866, 14.021], [2.643, 10.069, 17.745], [4.757, 8.071, 11.818], [8.924, 10.184, 17.776], [6.97, 4.79, 16.081], [2.129, 4.738, 18.083], [6.308, 9.357, 13.719], [9.034, 9.14, 16.003]]}, "run_times": ["melt and quench of 2 cells with the learned potential PET-MAD, 64 runs (168 atoms): 2,104 to 5,550 s each on 4 vCPUs (AMD EPYC, Intel Xeon).", "r²SCAN relaxation, 128 runs (168 atoms): 101 to 1,248 s each on 16 vCPUs (AMD EPYC, Intel Xeon).", "HSE06 single point, 4 runs (168 atoms): 422 to 907 s each on 16 vCPUs (AMD EPYC, Intel Xeon)."]}